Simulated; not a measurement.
{"formula": "SrLaPd", "space_group": "C2/m", "property": "Bader charges", "method": {"name": "r²SCAN, with Bader's analysis of the density", "program": "our DFT code", "known_error": "In our tests on over 100 crystals, our DFT code's and VASP's mean charges of an element differed by 0.01 e in the median, and by about 0.3 e at most, in perchlorates, where our DFT code's match a calculation with all the electrons."}, "notes": ["A Bader charge is not an oxidation state: in a salt it's usually smaller, and in an alloy it also counts how the atoms share the space.", "Our own script averages the atoms' charges, and gives any maximum of the density on a bond between two like atoms of a non-metal or metalloid to those atoms.", "Electrons between the atoms, as in an electride, count as an atom's unless the density has a maximum there."], "caution": "The crystal's structure or ground state is in some doubt; see the notes after the results.", "structure": {"cell": {"a": 13.823, "b": 3.965, "c": 9.226, "beta": 126.47}, "sites": [["Sr", "4i", 0.1684, 0, 0.0786], ["La", "4i", 0.412, 0, 0.5875], ["Pd", "4i", 0.1099, 0, 0.6821]], "relaxed_in": "r²SCAN", "starting_structure": "a calculated one from the Alexandria database"}, "values": {"mean_charges_e": {"Sr": 1.06, "La": 0.79, "Pd": -1.79}, "mean_basin_volumes_Å3": {"Sr": 27.1, "La": 36.7, "Pd": 36.4}, "electrons_outside_the_atoms_per_formula_unit": null}, "ground_state": {"method": "r²SCAN", "program": "our DFT code", "energy_above_hull_meV_per_atom": null, "magnetic_order": "antiferromagnetic"}, "notes_on_the_results": {"notes": ["The density has maxima away from the nuclei, whose electrons belong to no atom.", "Some maxima of the density away from the nuclei are so faint that a small change of the density could remove them, so we give no value for the electrons outside the atoms. Summed over a formula unit's atoms, the charges equal the number of those electrons, so the mean charges share that doubt.", "The remaining notes are on the crystal's structure and ground state.", "Only some starts reach its moments, and DFT often gives such a metal moments that the real one lacks, so this one's may not be real.", "Against the structure on which the magnetic orders were first compared, the lowest one's relaxation strains the crystal by up to 2.5% and shifts atoms by up to 0.07 Å."]}, "run_times": {"this_property": ["Our DFT code, r²SCAN single point with Bader charges (12 atoms, 225 k-points, spin-polarised): 99 s on 16 vCPUs (Intel Xeon)."]}}